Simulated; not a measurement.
{"formula": "CuAlSe2", "space_group": "I-42d", "property": "core-level shift in X-ray photoemission", "of": {"line": "Cu 2p", "reference": "copper, in space group 225"}, "method": {"name": "r²SCAN without spin–orbit coupling, with a core electron taken out of one atom in a supercell of 64 atoms, and the valence electrons relaxed (ΔSCF). Our own script subtracts the reference crystal's result", "program": "VASP 6.6.1, with our DFT code and pydefect 0.10.1 for a charged supercell's images", "known_error": "In our tests on 31 lines of mostly covalent crystals with a gap and no oxygen or halogen, it missed the measured shifts by 0.3 eV on average, usually too high, and by about 0.9 in diamond, AlN and ZnS, while in ionic oxides most shifts were about 1 eV too high."}, "notes": ["The hole leaves the supercell charged. The screening part includes a correction of +0.27 eV for its periodic images, with the electrons' permittivity of 6.9 to 7.0 that our DFT code gives in r²SCAN.", "Counted from the valence band's top, as the known error's measurements of such crystals are too, a shift tells as much of that top as of the atom's charge. Counted from the Fermi level, as most spectra are, the line would lie higher by up to that top's real distance from the conduction band. The top is r²SCAN's, whose error differs between kinds of state, so a small shift between two crystals with unlike tops may be the functional's.", "A positive shift is a higher binding energy than the reference's. The initial-state part is from the level's depth in the ground state, and the screening part is positive where the hole is screened less well than in the reference. Satellites, vibrations and surfaces are left out.", "The level's depth is from the crystal's own cell, and the screening part from two runs of the supercell with the same settings, with the hole and without. There the hole's atom is a species of its own, and the others may have softer PAW files.", "The reference was calculated at its measured structure.", "The remaining notes are on the crystal's structure and ground state.", "r²SCAN puts Cu's and Ag's filled d levels too high, so such a compound's gap is typically 0.6 to 1.1 eV too narrow, and can close."], "structure": {"cell": {"a": 5.595, "c": 11.049}, "sites": [["Cu", "4a", 0, 0, 0], ["Al", "4b", 0, 0, 0.5], ["Se", "8d", 0.2526, 0.25, 0.125]], "relaxed_in": "r²SCAN", "starting_structure": "a measured one from the Crystallography Open Database"}, "values": {"binding_energy_from_the_valence_band_top_eV": 932.28, "binding_energy_shift_eV": -0.42, "initial_state_part_eV": -1.7, "screening_part_eV": 1.28, "counted_from": "the valence band's top", "reference_counted_from": "the Fermi level"}, "ground_state": {"method": "r²SCAN", "program": "our DFT code", "energy_above_hull_meV_per_atom": 0, "magnetic_order": "none"}, "run_times": {"this_property": ["Our DFT code, r²SCAN DFPT permittivity and Born charges with their ground state (8 atoms, 147 k-points, 147-point k-mesh for the density and further k-points of its own for the field's response): 31 s on 16 vCPUs (Intel Xeon).", "pydefect, image-charge correction: 2 s on 4 vCPUs (AMD EPYC).", "Its runs, timed or not, include those on its reference."]}}